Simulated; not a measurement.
{"formula": "BaCuNpS4", "space_group": "P2_1/m", "property": "magnetic ground state among collinear orders", "method": {"name": "r²SCAN", "program": "dft", "known_error": "On compounds of Ce, Yb and the actinides in our tests, it told rightly whether a magnet has a net moment or is an antiferromagnet in 29 of 41, and gave moments to 30 of 43 that have no magnetic order."}, "notes": ["The moments are spins alone, and a site's is that within a sphere whose radius is about 0.4 of its atom's shortest bond.", "A label such as S1 counts that element's sites, in the structure's order.", "The values with spin–orbit coupling rest on a further run, with no atom moved and the spins started along c. All the others leave it out. A small change in an actinide's spin doesn't show that the coupling matters little.", "The polarisation is averaged over about 0.1 eV.", "A partly filled 5f shell has several states in r²SCAN, and a calculation can end in one that is up to 0.1 eV per atom above the lowest, with another gap and another ranking of the magnetic orders.", "The moments on neptunium are the spins alone, without the orbital moment, which opposes the spin and is usually as large or larger. The real moments on neptunium, and their order, may be quite different, or they may vanish.", "r²SCAN puts the filled 5f levels of neptunium too high and the empty ones too low, which can close a gap, and then makes its magnetic order and spin polarisation unreliable.", "r²SCAN can give a metal moments that are too large, or that the real one lacks, and can choose the wrong order."], "caution": "Some of these results are doubtful; see the notes after them.", "structure": {"cell": {"a": 6.725, "b": 5.694, "c": 8.681, "beta": 107.63}, "sites": [["Ba", "2e", 0.2394, 0.25, 0.4381], ["Cu", "2e", 0.7412, 0.25, 0.8182], ["Np", "2e", 0.2375, 0.25, 0.9397], ["S", "2e", 0.9247, 0.25, 0.0842], ["S", "2e", 0.9401, 0.25, 0.649], ["S", "4f", 0.4836, 0.5155, 0.7823]], "relaxed_in": "r²SCAN", "starting_structure": "a calculated one from the Alexandria database"}, "values": {"magnetic_order": "ferromagnetic", "kind_of_order_is_decided_in_this_method": false, "net_moment_μB_per_formula_unit": 3.17, "magnetisation_T": 0.23, "site_moments_μB": {"Cu": -0.03, "Np": 3.09, "S1": -0.06, "S2": -0.04}, "spin_polarisation_at_fermi_level_percent": 68, "with_spin_orbit": {"sizes_of_spin_moments_μB": {"Np": 2.93}, "net_spin_moment_μB_per_formula_unit": 3.11}, "without_it_on_the_same_k_points": {"sizes_of_spin_moments_μB": {"Np": 3.12}, "net_spin_moment_μB_per_formula_unit": 3.25}, "list_of_orders": [{"order": "parallel spins", "energy_meV_per_magnetic_atom": 0}, {"order": "spins opposed in none of the Np–Np pairs at 4.41 Å, none at 4.63 Å, none at 5.69 Å, none at 6.73 Å and all at 7.86 Å", "energy_meV_per_magnetic_atom": 0.3}, {"order": "spins opposed in half of the Np–Np pairs at 4.41 Å, half at 4.63 Å, all at 5.69 Å, all at 6.73 Å and half at 7.86 Å", "energy_meV_per_magnetic_atom": 2.3}, {"order": "spins opposed in none of the Np–Np pairs at 4.41 Å, all at 4.63 Å, none at 5.69 Å, all at 6.73 Å and none at 7.86 Å", "energy_meV_per_magnetic_atom": 5.6}, {"order": "spins opposed in all of the Np–Np pairs at 4.41 Å, all at 4.63 Å, none at 5.69 Å, none at 6.73 Å and all at 7.86 Å", "energy_meV_per_magnetic_atom": 16.0}]}, "ground_state": {"method": "r²SCAN", "program": "dft", "energy_above_hull_meV_per_atom": 64}, "notes_on_the_results": {"notes": ["By their coarse meshes of k-points, the list's energies can be several meV off.", "The magnetic order is undecided, since the lowest states are too close to rank with confidence. One of them has opposed spins and no net moment, and the values are for another.", "This is the lowest state found from 11 collinear starts. The list's distances and energies, per Np, are from rougher runs with fewer k-points, on the structure relaxed from parallel spins. With the full k-points, and relaxed only where that promised a gain, the best other state lies 0.6 meV per Np higher. The list leaves out further states, from +6.4 up."]}}